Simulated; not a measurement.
{"formula": "Rb2SrGeCl6", "space_group": "P2_1/c", "property": "band gap", "method": {"name": "HSE06, without phonons or spin–orbit coupling, but for the values that name the coupling", "program": "dft"}, "notes": ["Coordinates of k are in the reciprocal axes of the conventional cell."], "values": {"band_gap_eV": 4.79, "gap_type": "indirect", "valence_top_at": "zone-boundary point k = (0, 0.5, 0.5)", "conduction_bottom_at": "zone-boundary point k = (0.5, 0, 0)", "least_direct_gap_eV": 4.84, "least_direct_gap_at": "zone-boundary point k = (0.5, 0, 0)", "band_gap_with_spin_orbit_eV": 4.75}, "structure": {"cell": {"a": 7.348, "b": 7.714, "c": 12.904, "beta": 124.21}, "sites": [["Rb", "4e", 0.2731, 0.0687, 0.7512], ["Sr", "2a", 0, 0, 0], ["Ge", "2d", 0.5, 0, 0.5], ["Cl", "4e", 0.173, 0.0176, 0.2598], ["Cl", "4e", 0.247, 0.6902, 0.0434], ["Cl", "4e", 0.3601, 0.208, 0.0451]], "relaxed_in": "r²SCAN+rVV10", "starting_structure": "a calculated one from the Alexandria database"}, "ground_state": {"method": "r²SCAN+rVV10", "program": "dft", "energy_above_hull_meV_per_atom": 56, "band_gap_eV": 4.14, "magnetic_order": "none"}, "notes_on_the_results": {"notes": ["The gap with spin–orbit coupling is HSE06's, less the 0.04 eV that the coupling takes from the gap in r²SCAN on this structure."], "on_the_method": {"known_error": "In our tests on ten ionic halides to which it gave 4 to 6 eV, HSE06 was 1.1 to 2.6 eV narrower than the measured band gap."}}, "run_times": {"this_property": ["HSE06 single point with band energies (20 atoms, 8 k-points, bands at 7 k-points): 31 s on 16 vCPUs (Intel Xeon).", "r²SCAN single point (20 atoms, 18 k-points): 17 s on 4 vCPUs (Intel Xeon).", "r²SCAN single point (20 atoms, 72 k-points): 10 s on 16 vCPUs (Intel Xeon).", "r²SCAN single point with band energies, 2 runs (20 atoms, 18 k-points): 16 s (bands at 47 k-points) and 20 s (bands at 55 k-points) on 16 vCPUs (Intel Xeon).", "r²SCAN+SOC single point with band energies (20 atoms, 18 k-points, with a search for the band edges over many further k-points): 41 s on 16 vCPUs (Intel Xeon).", "Together these used 33 vCPU-minutes.", "Of these, the runs added for a study of the band edges with spin–orbit coupling (methods run: r²SCAN, r²SCAN+SOC) used 24 vCPU-minutes.", "A calculation may also rest on runs that weren't added for it."]}}